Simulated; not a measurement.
{"formula": "V2Co2Zn", "space_group": "P4/mbm", "property": "optical response and colour of a metal", "method": {"name": "r²SCAN", "program": "dft", "known_error": "In our tests on 21 metals, its reflectance near 633 nm missed the measured one by 4 percentage points in the median, but by 19 to 28 in copper, TiN and AuAl₂, and in an earlier test by 38 in VN."}, "notes": ["The spectrum is that of independent particles, without local fields or spin–orbit coupling. The free electrons' damping isn't calculated, but taken as 0.1 eV. The transitions between bands are smeared by 0.1 eV, and their lifetimes, which would smooth peaks and dips, are left out.", "A reflectance is a flat surface's at normal incidence, and the colour is that of its mirror reflection in daylight. They and ε are means over polarisations. The film is free-standing and has that mean ε, and the sunlight is AM1.5G. The sphere is far smaller than the wavelength, and a value for a range is a mean over photon energy. The dip is the lowest clear local minimum from 390 to 750 nm, and its place is only rough.", "These are the figures of the magnetic order that is given, and can change much with that order. The plasma energy and colour can be far off if the moments are false.", "The lowest plasmon is taken as the first energy at which ε₁ rises through zero with an ε₂ under 2, or under 5 if that zero is sharp. The strongest peak of energy loss can lie far higher. Over 8 eV ε₁ often grazes zero, so the plasmon can be many eV wide, and another zero could have counted. Its energy hasn't been tested against measurement.", "The remaining notes are on the crystal's structure and ground state.", "r²SCAN puts the magnetic metals Cr, Fe and Co too low in energy beside many of their compounds, so one that has been made can seem unstable, most of all where that element is among its competing phases.", "r²SCAN can give a metal moments that are too large, or that the real one lacks, and can choose the wrong order."], "values": {"unscreened_plasma_energy_of_free_electrons_eV": 2.5, "least_unscreened_plasma_energy_over_polarisations_eV": 2.2, "polarisation_of_plasmon_and_onset": "along c", "lowest_plasmon_eV": 15.81, "interband_onset_eV": null, "reflectance_percent": {"450 nm": 60, "550 nm": 60, "633 nm": 62, "650 nm": 63}, "permittivity_at_633_nm": {"ε1": 1.4, "ε2": 36}, "dip_in_reflectance": {"wavelength_nm": 440, "reflectance_percent": 59}, "interband_ε2": {"0.5 eV": 75, "0.75 eV": 46, "1 eV": 40, "1.25 eV": 38, "1.5 eV": 40, "2 eV": 35, "3 eV": 26, "5 eV": 7.3}, "colour_CIELAB": {"L*": 82, "a*": 1, "b*": 0, "C*": 1}, "sunlight_absorbed_by_an_opaque_piece_percent": 39, "daylight_through_a_10_nm_film_percent": 13, "width_of_hyperbolic_range_eV": 0.0, "absorption_of_a_small_sphere_in_water_um2_per_um3": {"400 to 700 nm": 8.8, "700 to 1350 nm": 2.9}, "mean_interband_ε2_from_800_to_2500_nm": 45}, "structure": {"cell": {"a": 6.669, "c": 2.754}, "sites": [["V", "4g", 0.1678, 0.6678, 0], ["Co", "4h", 0.3697, 0.8697, 0.5], ["Zn", "2b", 0, 0, 0.5]], "relaxed_in": "r²SCAN", "starting_structure": "a calculated one from the Alexandria database"}, "ground_state": {"method": "r²SCAN", "program": "dft", "energy_above_hull_meV_per_atom": 128, "magnetic_order": "antiferromagnetic"}, "notes_on_the_results": {"notes": ["The free electrons' plasma energy is 2.50 eV (2.2 across c and 3.0 along c). The plasmon is given for light polarised along c, where the crystal conducts best. That polarisation's ε₁ first rises through zero at 0.54 eV, but with an ε₂ of 60 that is too damped to count as a plasmon. The lowest zero that is sharp, or has little loss, is the plasmon at 15.81 eV.", "For light polarised along c, the ε₂ of the transitions between bands is already over 1 at 0.3 eV, the lowest energy that is looked at, so no onset is given. A clear window, in which it stays under 1 just above the plasmon, is looked for only where the plasmon lies under 5 eV.", "At 633 nm, by axis, ε is −1.2 + 34i across c and 6.7 + 42i along c.", "The absorption of a small sphere of it in water has no strong, clear peak between 0.5 and 5 eV, but rises to 63 μm² per μm³ by 5 eV. The sphere's plasmon needs ε₁ near −3.5 and a small ε₂.", "From 0.3 eV, the lowest energy that is looked at, to 0.53 eV, ε₁ is negative for one polarisation and positive for another, and that is the widest of several such stretches. But to count as hyperbolic it has to be larger in size than ε₂ in both, and no such range is 0.05 eV wide. Within that stretch it comes nearest at 0.30 eV, where ε is 35 + 114i across c and −31 + 125i along c."]}, "run_times": {"this_property": ["r²SCAN single point with independent-particle optics (10 atoms, 704 k-points, 176-point k-mesh for the optics, 153 bands, k·p interpolation between the k-points, spin-polarised): 67 s on 16 vCPUs (AMD EPYC)."]}}